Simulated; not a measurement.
{"formula": "La2Pt2Au", "space_group": "P4/mbm", "property": "orbital make-up of the electronic states", "method": {"name": "r²SCAN, with Löwdin's projections of the states", "program": "our DFT code", "known_error": "In our tests on 61 crystals, our DFT code and VASP agreed within 0.05 eV on a centre and 1 point on a share nine times in ten, but another choice of orbitals often changes a share by 10 to 60% of itself, and typically moves a centre by 0.1 eV, or by 0.3 for an early metal's d and 0.7 for a metal's p."}, "notes": ["Our DFT code projects the states on free atoms' orbitals, made orthogonal by Löwdin's method, and our own script averages over energy, so counts and shares are approximate.", "A shell's centre is the mean energy of the middle 80% of its filled states, over all its element's atoms, and its marks are the means around their 10% and 90% points. Its count includes its share of the bonds, so a formally empty shell has one too.", "Energies are from the Fermi level, and states are counted down to −12 eV, or −17 for La 5d. A shell may have gaps between its marks, so its centre is a mean and needn't be a level. Weight in a distant band can pull a mark far out, and the centre too.", "Densities of states are of both spins, and are converged to about 5%, except beside narrow peaks and in dips. Those at the Fermi level are averaged over about 0.1 eV, so beside a steep edge they take in its tail.", "The rest of the states lies in shells that aren't named, such as most elements' outer s, or in no orbital, as between the atoms. Most metals' empty p shells aren't projected on, so their neighbours' counts and shares take in part of that weight.", "The d shell of La is wide enough to take in part of the neighbours' states, so its weight in the filled states and at the Fermi level can be too high.", "The f shell of La is empty in the free atom, so its count is mixed in from other states, and its weight in the filled states and at the Fermi level depends much on the projection.", "These states are calculated without spin–orbit coupling, which would split Au 5d and Pt 5d."], "values": {"filled_shells": {"La 5d": {"electrons_per_atom": 2.1, "centre_eV": -3.08, "lower_mark_eV": -5.2, "upper_mark_eV": -0.4}, "La 4f": {"electrons_per_atom": 0.2, "centre_eV": -2.65, "lower_mark_eV": -4.5, "upper_mark_eV": -0.5}, "Pt 5d": {"electrons_per_atom": 9.0, "centre_eV": -3.33, "lower_mark_eV": -4.7, "upper_mark_eV": -2.1}, "Au 5d": {"electrons_per_atom": 9.7, "centre_eV": -4.29, "lower_mark_eV": -5.0, "upper_mark_eV": -3.0}}, "states_at_the_fermi_level_per_eV_per_atom": 0.68, "mean_states_per_eV_per_atom_in_ranges_from_the_fermi_level": {"−1.5 to 0 eV": 0.37, "−0.3 to 0 eV": 0.5, "0 to 0.3 eV": 0.64, "0 to 1.5 eV": 0.69}, "shares_at_the_fermi_level_percent": {"La 5d": 60, "Pt 5d": 8, "La 4f": 5, "Au 5d": 2, "the rest": 25}, "states_at_the_fermi_level_per_eV_per_atom_of_its_element": {"La 5d": 1.03, "La 4f": 0.092, "Pt 5d": 0.14, "Au 5d": 0.051}}, "structure": {"cell": {"a": 7.863, "c": 3.874}, "sites": [["La", "4g", 0.1747, 0.6747, 0], ["Pt", "4h", 0.3708, 0.8708, 0.5], ["Au", "2b", 0, 0, 0.5]], "relaxed_in": "r²SCAN", "starting_structure": "a calculated one from the Alexandria database"}, "ground_state": {"method": "r²SCAN", "program": "our DFT code", "energy_above_hull_meV_per_atom": 3, "magnetic_order": "none"}, "notes_on_the_results": {"notes": ["Within 1.5 eV of the Fermi level the density of states, per eV and atom and averaged over about 0.1 eV, is highest (0.77) at +1.05 eV. Within 1.5 eV of the Fermi level it is lowest (0.21) at −0.40 eV."]}, "run_times": {"this_property": ["Our DFT code, r²SCAN single point with density of states (10 atoms, 225 k-points, 1,377-point k-mesh for the density of states): 19 s on 16 vCPUs (AMD EPYC)."]}}